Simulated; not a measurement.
{"formula": "Cu(H2PO2)2", "space_group": "Pbca", "property": "refractive index and optical absorption", "method": {"name": "r²SCAN+rVV10 by independent particles, moved to HSE06's gap, without excitons, local fields, phonons or spin–orbit coupling", "program": "dft", "known_error": "We have no test on magnets, and in our tests on 54 other crystals with direct gaps over 1.2 eV, it missed the refractive index measured below the gap by 3% on average."}, "notes": ["The onsets share the error of HSE06's gap. In our tests on nine magnetic oxides of copper, HSE06's gap was always wider than the measured one, by 1.4 eV on average.", "Coordinates of k are in the reciprocal axes of the conventional cell.", "The remaining notes are on the crystal's structure and ground state.", "r²SCAN binds monovalent Cu in oxides too weakly against divalent Cu and the metal, by about 0.1 eV for each Cu atom in our test against measurement. So it makes Cu₂O unstable against CuO and Cu, though the real one is stable.", "Without a U, the gap in r²SCAN+rVV10 of a compound with moments on an open d shell can be several times too narrow.", "r²SCAN+rVV10 can choose the wrong magnetic order, or give one to a crystal that really has none."], "caution": "Some of these results are doubtful; see the notes after them.", "structure": {"cell": {"a": 5.242, "b": 6.187, "c": 13.933}, "sites": [["Cu", "4a", 0, 0, 0], ["H", "8c", 0.0135, 0.2224, 0.2828], ["H", "8c", 0.0858, 0.0898, 0.6481], ["P", "8c", 0.0433, 0.1052, 0.3685], ["O", "8c", 0.0988, 0.7149, 0.0493], ["O", "8c", 0.1725, 0.5631, 0.3799]], "relaxed_in": "r²SCAN+rVV10", "starting_structure": "a measured one from the Crystallography Open Database"}, "values": {"refractive_index_at_long_wavelengths": 1.69, "electronic_permittivity": 2.86, "refractive_index_at_589_nm": 1.71, "refractive_index_at_589_nm_by_polarisation": {"along a": 1.7, "along b": 1.72, "along c": 1.71}, "birefringence_at_long_wavelengths": 0.012, "birefringence_at_589_nm": 0.02, "abbe_number": 42, "onset_of_direct_absorption_at_1_per_μm_eV": 4.31, "onset_above_band_gap_eV": 0.04, "onset_of_direct_absorption_at_10_per_μm_eV": 4.37, "direct_absorption_at_589_nm_per_μm": 0, "efficiency_of_an_ideal_solar_cell_0.5_μm_thick_by_direct_absorption_percent": 0.0}, "ground_state": {"method": "r²SCAN+rVV10", "program": "dft", "energy_above_hull_meV_per_atom": 176, "magnetic_order": "antiferromagnetic", "kind_of_order_is_decided_in_this_method": false}, "notes_on_the_results": {"notes": ["Every transition is moved up by 2.42 eV, which makes the least direct gap 4.31 eV, as in HSE06. The band gap in HSE06 is 4.27 eV, and without phonons nothing is absorbed between the two.", "The transition across r²SCAN+rVV10's least direct gap, at a point near k = (0.31, 0, 0.5), is weak: its Kane energy 2|p|²/m is 0.04 eV, as a mean over polarisations (0.13 along a, 0.00 along b and 0.00 along c). No transition at that point up to 3.0 eV higher has a mean Kane energy of 1 eV. But absorption is strong just above that gap, so the transition across the least direct gap doesn't describe the edge.", "The polarisations' onsets lie close together: their spread, from where one reaches 1 per μm to where all do, is 0.05 eV.", "Up to 11 eV, the mean ε₂, smoothed by 0.1 eV, has 5 peaks, of which the lowest in energy and the most prominent are 0.88 at 4.5 eV, 0.90 at 5.7 eV, 1.0 at 7.5 eV and 2.1 at 9.5 eV.", "The shift exceeds the gap that it corrects, so the strength of the absorption near the edge is uncertain. Where that absorption is strong, the index is uncertain too, even at long wavelengths. In a magnet one shift for all transitions is crude, and those within an ion's own shell, which colour many such crystals, are missing. Local fields would lower the index and the absorption most for light polarised perpendicular to its layers. In our tests on four layered semiconductors, that index less the one within the layers was 0.2 to 0.6 too high, so a large birefringence may be half the real one, and a small one many times too small or of the wrong sign.", "The remaining notes are on the crystal's structure and ground state.", "Its volume ends 5% smaller than in the measured structure from which it began. The calculation leaves out thermal and zero-point expansion.", "The magnetic order is undecided, since the lowest states are too close to rank with confidence.", "The gap depends on the order: in r²SCAN+rVV10 and on the same k-points, another state, with a net moment of 1.0 μB per formula unit, has a gap that is 0.11 eV narrower."]}, "run_times": {"this_property": ["HSE06 single point with band energies (44 atoms, 18 k-points, bands at 9 k-points, spin-polarised): 1.8 min on 16 vCPUs (AMD EPYC).", "r²SCAN+rVV10 single point with independent-particle optics (44 atoms, 80 k-points, 40-point k-mesh for the optics, 223 bands, k·p interpolation between the k-points, spin-polarised): 93 s on 16 vCPUs (AMD EPYC).", "r²SCAN+rVV10 single point with independent-particle optics (44 atoms, 80 k-points, 1 k-point for the optics, 58 empty bands, spin-polarised): 64 s on 16 vCPUs (AMD EPYC).", "Together these used 71 vCPU-minutes."]}}